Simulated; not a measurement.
{"formula": "ScIr2Zn", "space_group": "P4/mmm", "property": "relaxed structure and formation energy", "method": {"name": "r²SCAN", "program": "our DFT code", "known_error": "On alloys and other crystals with few anions or none in our tests, it missed measured formation enthalpies by 0.05 eV per atom and volumes by 1.5% on average. Its competing phases and elements may have used any of our builds. Put on one zero, their energies agreed within 0.13 meV per atom in nine of ten, but about one magnetic run in fifty ended in another state."}, "notes": ["DFT took every step of the relaxation. No distortion of lower symmetry was looked for, except any that an order of spins or orbitals brings, so the crystal may be unstable against one.", "The values with spin–orbit coupling rest on a further run, with no atom moved. All the others leave it out. In our tests on six compounds, our DFT code and VASP differed by 0.01 eV per atom on average in the coupling's effect on the formation energy.", "The hull is built from a list of measured and predicted phases of these elements, in the same method. Most of those were relaxed by a learned potential and then loosely by DFT, which in a few left the potential's cell as it was.", "In our tests the cohesive energies of 22 transition metals missed by 0.4 eV per atom on average, and a compound carries its elements' errors in proportion.", "The states at the Fermi level are averaged over about 0.1 eV.", "The formation energy is relative to hcp Sc (ferromagnetic in r²SCAN, unlike the real metal; the moments lower that metal by about 40 meV per Sc atom), fcc Ir and hcp Zn."], "caution": "Some of these results are doubtful; see the notes after them.", "values": {"formation_energy_eV_per_atom": -0.674, "energy_above_hull_meV_per_atom": 39, "cohesive_energy_eV_per_atom": 5.61, "band_gap_eV": 0.0, "states_at_fermi_level_per_eV_per_atom": 0.56, "unenhanced_sommerfeld_coefficient_mJ_per_K2_per_mol_of_atoms": 1.33, "density_g_per_cm3": 13.75, "volume_Å3_per_atom": 14.94, "magnetic_order": "none", "formation_energy_with_spin_orbit_eV_per_atom": -0.656, "band_gap_with_spin_orbit_eV": 0.0, "states_at_fermi_level_with_spin_orbit_per_eV_per_atom": 0.63, "dimensions_of_bonding": 3, "is_polar": false, "nearest_neighbours_Å": {"Ir–Zn": 2.71, "Sc–Ir": 2.71}, "neighbours": {"Sc": "8 Ir at 2.71 Å and 4 Zn at 2.90 Å [cuboctahedron]", "Ir": "4 Sc at 2.71 Å, 4 Zn at 2.71 Å and 4 Ir at 2.90 Å [cuboctahedron]", "Zn": "8 Ir at 2.71 Å and 4 Sc at 2.90 Å [cuboctahedron]"}, "shortest_distances_of_other_pairs_Å": {"Sc–Sc": 3.56, "Zn–Zn": 3.56}, "lowest_mixture_of_other_formulas": [{"formula": "ScIr2", "space_group": "P6_3/mmc", "share_of_atoms": 0.417, "formation_energy_eV_per_atom": -0.848, "structure_is_from": "OQMD"}, {"formula": "Ir4Zn9", "space_group": "I4/mmm", "share_of_atoms": 0.361, "formation_energy_eV_per_atom": -0.305, "structure_is_from": "our own calculations"}, {"formula": "ScIr", "space_group": "Pm-3m", "share_of_atoms": 0.222, "formation_energy_eV_per_atom": -1.122, "structure_is_from": "the Materials Project"}], "energy_above_that_mixture_meV_per_atom": 39, "lower_form_from_a_second_start": {"space_group": "P4/mmm", "cell": {"a": 4.302, "c": 3.223}, "sites": [["Sc", "1a", 0, 0, 0], ["Ir", "2e", 0, 0.5, 0.5], ["Zn", "1c", 0.5, 0.5, 0]]}}, "structure": {"cell": {"a": 4.096, "c": 3.562}, "sites": [["Sc", "1a", 0, 0, 0], ["Ir", "2e", 0, 0.5, 0.5], ["Zn", "1c", 0.5, 0.5, 0]], "relaxed_in": "r²SCAN", "before_relaxation": {"source": "a calculated one from the Alexandria database", "space_group": "P4/mmm", "cell": {"a": 4.108, "c": 3.636}, "sites": [["Sc", "1a", 0, 0, 0], ["Ir", "2e", 0, 0.5, 0.5], ["Zn", "1c", 0.5, 0.5, 0]]}}, "notes_on_the_results": {"notes": ["Started from a learned potential's guess instead, DFT relaxes the crystal into another form, with space group P4/mmm and 14.92 Å³ per atom, which is 6 meV per atom lower, and which the energy above the hull doesn't count.", "Neighbours in that form: Sc has 8 Ir at 2.69 Å, 4 Zn at 3.04 Å and 2 Sc at 3.22 Å. Ir has 4 Sc at 2.69 Å, 4 Zn at 2.69 Å and 4 Ir at 3.04 Å. Zn has 8 Ir at 2.69 Å and 4 Sc at 3.04 Å. The shortest Zn–Zn distance is 3.22 Å.", "The other values and the later notes are of the crystal, and not of that form.", "The ScIr₂ in the mixture lies 37 meV per atom below a measured form, which is in space group Fd-3m (COD 2310175).", "Another structure of this formula, one built by analogy with a form of ScRh₂Zn, in space group Fm-3m, lies 14 meV per atom above the crystal.", "No lower state came from starting with parallel spins."]}, "run_times": {"relaxation_and_ground_state": ["The learned potential PET-MAD, first guess at the structure, which DFT may not use (4 atoms): 14 s on 4 vCPUs (AMD EPYC).", "Our DFT code, r²SCAN single point, 8 runs (4 atoms): from 5 s (504 k-points, light settings) to 9 s (144 k-points, spin-polarised) on 4 vCPUs (AMD EPYC), summing to 58 s.", "Our DFT code, r²SCAN relaxation, 3 runs (4 atoms): from 7 s (250 k-points, 4 steps) to 10 s (600 k-points, 5 steps) on 4 vCPUs (AMD EPYC), summing to 26 s.", "Our DFT code, r²SCAN relaxation, 2 runs (4 atoms, 6 steps): 11 s (3,388 k-points) and 14 s (3,328 k-points) on 16 vCPUs (AMD EPYC).", "Our DFT code, r²SCAN single point with band energies (4 atoms, 700 k-points, bands at 326 k-points): 9 s on 4 vCPUs (AMD EPYC).", "Our DFT code, r²SCAN single point with density of states (4 atoms, 2,304 k-points): 17 s on 4 vCPUs (AMD EPYC).", "Our DFT code, r²SCAN+SOC single point with density of states (4 atoms, 2,304 k-points): 20 s on 16 vCPUs (AMD EPYC).", "Together these used 20 vCPU-minutes."]}}